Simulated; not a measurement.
{"formula": "Rb3KPo2", "space_group": "P-4m2", "property": "spin–orbit splittings at the band edges", "method": {"name": "r²SCAN with spin–orbit coupling", "program": "dft", "known_error": "In our tests on 11 semiconductors with no atom heavier than tellurium, r²SCAN's split-off energies were typically 5% under the measured ones (in Carrier and Wei, arXiv:cond-mat/0403409), while its gaps are usually too narrow, and its spin splittings have had only one test against measurement (Sakano et al., arXiv:1205.3005)."}, "notes": ["The bands, and so the gap, were made self-consistent with spin–orbit coupling, with no atom moved.", "Coordinates of k are in the reciprocal axes of the conventional cell.", "The remaining notes are on the crystal's structure and ground state.", "Nearly all the compounds of Po from which the hull is built are copies of like elements' compounds, so a missing competing phase is likelier than usual.", "Without spin–orbit coupling, the gap in r²SCAN+rVV10 of a compound of Pb, Bi or Po can be far wider than the real one, as it is in PbTe and Bi₂Te₃.", "With spin–orbit coupling a gap in r²SCAN+rVV10 is usually too narrow, so it needn't be nearer the real one than the gap without."], "values": {"r²SCAN_gap_without_the_coupling_eV": 1.88, "r²SCAN_gap_with_the_coupling_eV": 1.36, "valence_top_at": "near k = (0.5, 0.48, 0)", "conduction_bottom_at": "Γ", "valence_spin_splitting_meV": 3, "valence_spin_splitting_coefficient_α_eV_Å": 0.06, "conduction_spin_splitting_meV": 0, "conduction_spin_splitting_coefficient_α_eV_Å": "under 0.05"}, "structure": {"cell": {"a": 6.06, "c": 8.567}, "sites": [["Rb", "1a", 0, 0, 0], ["Rb", "1b", 0.5, 0.5, 0], ["Rb", "1c", 0.5, 0.5, 0.5], ["K", "1d", 0, 0, 0.5], ["Po", "2g", 0, 0.5, 0.2557]], "relaxed_in": "r²SCAN+rVV10", "starting_structure": "a guess, made by putting other elements into another crystal's structure, with its cell estimated from like compounds, by learned potentials and a fit to DFT's volumes"}, "ground_state": {"method": "r²SCAN+rVV10", "program": "dft", "energy_above_hull_meV_per_atom": 24, "magnetic_order": "none"}, "notes_on_the_results": {"notes": ["Without the coupling, the valence edge at M has three levels within 57 meV. With it, the second pair of levels there lies 50 meV lower than the first, and the third 556 meV lower. The closest fit to one threefold level has a split-off energy of 529 meV. That doesn't count as a value, since without the coupling another level lies only 53 meV beyond them, and may be among those pairs.", "Without the coupling, the conduction edge isn't a threefold level that lies clear of the other bands, so it gets no split-off energy.", "Spins at the valence edge: the band's two branches lie 2.8 meV apart. The edge lies 0.022 Å⁻¹ from M, where time reversal makes them meet, and under 1 meV higher than the band there. Near M they part by 2αk, with a linear coefficient α of 0.06 eV Å across [0 0 1] and next to nothing along it. The spins turn the opposite way to k as k goes round the point, in Dresselhaus's pattern. Their component along any one axis makes up at most 50% of their squared length, with each direction of k weighted by its splitting squared. Rashba's pattern makes up 0% of the spins' squared length, with the same weights.", "Spins at the conduction edge: the band's two branches lie within 1 meV of each other. Near Γ they have no splitting that is linear in k, or one with a coefficient under 0.05 eV Å."]}, "run_times": {"this_property": ["r²SCAN single point, 2 runs (6 atoms): 12 s (36 k-points) and 20 s (108 k-points) on 4 vCPUs (Intel Xeon).", "r²SCAN single point with band energies, 2 runs (6 atoms, 36 k-points): 29 s (bands at 22 k-points) and 65 s (bands at 64 k-points) on 4 vCPUs (Intel Xeon).", "r²SCAN+SOC single point with band energies (6 atoms, 36 k-points, with a search for the band edges over many further k-points): 2.4 min on 16 vCPUs (Intel Xeon).", "Together these used 46 vCPU-minutes."]}}